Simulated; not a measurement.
{"formula": "Cu3N", "space_group": "Pm-3m", "property": "a first look at the phonon spectrum and its stability", "method": {"name": "harmonic phonons in a learned potential, starting from the crystal as relaxed in r²SCAN", "program": "the learned potential PET-OMat", "settings": {"potential": "PET-OMat"}, "run_in": "PET-OMat", "by_quantity": ["standard entropy: PET-OMat, harmonic, on a structure that the potential relaxed and DFT didn't, at 298 K", "heat capacity: PET-OMat, harmonic, at constant volume, on a structure that the potential relaxed and DFT didn't, at 298 K", "highest phonon at Γ without LO–TO splitting: PET-OMat, harmonic, on a structure that the potential relaxed and DFT didn't"], "in_general": "The potential, and not DFT, relaxes the crystal. Force constants come from moving each atom in a supercell. A potential has no electric fields or spins, so the LO–TO splitting is missing. In PET-MAD, 14 of 217 non-magnetic crystals known at room temperature have imaginary modes, and nine in ten of the stable ones' entropies lie within 8% of measured ones (CRC Handbook; Robie and Hemingway, 1995). The potential gives the forces, and no DFT is run. Our own scripts relax the crystal, and find the force constants and frequencies at the calculated wavevectors. phonopy interpolates, and the scripts sum over its modes."}, "notes": ["Dispersion: every mode's frequency in cm⁻¹ along three lines from Γ, in the reciprocal axes of the conventional cell, up to the wave that doubles the primitive cell. A point with * is interpolated."], "values": {"has_no_imaginary_phonon_by_a_learned_potential": true, "lowest_optical_phonon_at_Γ_(negative_if_imaginary)_by_a_learned_potential_in_cm⁻¹": 94, "highest_phonon_at_Γ_without_the_LO_shift_by_a_learned_potential_in_cm⁻¹": 640, "lowest_phonon_among_the_waves_that_double_the_cell_(negative_if_imaginary)_by_a_learned_potential_in_cm⁻¹": 48, "most_imaginary_phonon_(negative_or_0_if_there_is_none)_by_a_learned_potential_in_cm⁻¹": 0, "top_of_the_phonon_spectrum_by_a_learned_potential_in_cm⁻¹": 640, "mean_phonon_frequency_by_a_learned_potential_in_cm⁻¹": 252, "ratio_of_the_lowest_phonon_gap's_upper_edge_to_its_lower_(1_if_there_is_no_gap)_by_a_learned_potential": 1.67, "zero-point_energy_by_a_learned_potential_in_meV_per_atom": 46.9, "vibrational_entropy_at_298_K_by_a_learned_potential_in_J/(K·mol_of_atoms)": 31.1, "harmonic_heat_capacity_at_298_K_by_a_learned_potential_in_J/(K·mol_of_atoms)": 21.1}, "structure": {"cell": {"a": 3.788}, "sites": [["Cu", "3c", 0, 0.5, 0.5], ["N", "1b", 0.5, 0.5, 0.5]], "relaxed_in": "r²SCAN", "starting_structure": "a measured one from the Crystallography Open Database"}, "notes_on_the_results": {"notes": ["Harmonic phonons in the learned potential PET-OMat, which learned PBE, from moving each atom in a supercell at least 13 Å across. The potential itself relaxed the crystal, to 13.85 Å³ per atom, and every value here is for that structure, which DFT didn't relax. The potential has no electric fields, so a polar insulator's LO–TO splitting is missing, and the top of its spectrum may be too low.", "Stability: no mode is imaginary at the wavevectors that were calculated, and the interpolation finds none between them, though it can miss a weak instability to a uniform strain.", "At Γ the optical modes are at 94 (×3), 153 (×3) and 640 (×3) cm⁻¹. No mode elsewhere is higher.", "On the zone's boundary, where a wave doubles the cell, the lowest mode at each point is 48 cm⁻¹ at X, 59 cm⁻¹ at M and 62 cm⁻¹ at R. The softest has 92% of its kinetic energy on Cu, and moves the atoms mostly across the wavevector. Cu moves furthest.", "Branches, with each element's share of their kinetic energy: 9 from 0 to 348 cm⁻¹ (96% Cu); 3 from 579 to 640 cm⁻¹ (89% N, 11% Cu). The gap between them is 231 cm⁻¹ wide, and the frequency of its upper edge is 1.67 times that of its lower edge.", "The mean frequency is 252 cm⁻¹. By element it is 150 for Cu and 561 for N. At 298 K the root-mean-square displacement along one axis is 0.112 Å for Cu and 0.083 Å for N.", "The zero-point energy is 46.9 meV per atom, and the vibrational free energy, with it, is −4 meV per atom at 298 K, −129 at 600 K and −351 at 1000 K. At 298 K the entropy is 31.1 and the heat capacity at constant volume 21.1 J/(K·mol of atoms), which is 85% of 3R. These leave out anharmonicity, thermal expansion and any part of the electrons or spins.", "Along (ζ, 0, 0), ζ = 0: 0 (×3), 94 (×3), 153 (×3), 640 (×3); ζ = 1/8*: 18 (×2), 62, 92, 96 (×2), 152 (×2), 170, 636, 639 (×2); ζ = 1/4*: 34 (×2), 86, 87, 100 (×2), 149 (×2), 222, 624, 635 (×2); ζ = 3/8*: 45 (×2), 80, 91, 106 (×2), 143 (×2), 276, 606, 630 (×2); ζ = 1/2: 48 (×2), 78, 91, 111 (×2), 139 (×2), 298, 596, 627 (×2).", "Along (ζ, ζ, 0), ζ = 0: as above; ζ = 1/8*: 26, 56, 71, 91, 97, 97, 151, 163, 176, 634, 636, 637; ζ = 1/4: 53, 75, 87, 88, 103, 115, 144, 200, 238, 616, 621, 628; ζ = 3/8*: 65, 80, 86, 87, 109, 130, 130, 245, 299, 596, 599, 618; ζ = 1/2: 59, 85 (×2), 103, 112 (×2), 135, 265, 324, 587 (×2), 613.", "Along (ζ, ζ, ζ), ζ = 0: as above; ζ = 1/8*: 58 (×2), 81, 90, 98 (×2), 162 (×2), 181, 632 (×2), 636; ζ = 1/4*: 75 (×2), 79, 114 (×2), 117, 198 (×2), 253, 611 (×2), 617; ζ = 3/8*: 67, 67 (×2), 129 (×2), 131, 245 (×2), 320, 589 (×2), 591; ζ = 1/2: 62 (×3), 135 (×3), 266 (×2), 348, 579 (×3)."]}, "run_times": {"this_calculation": ["The learned potential PET-OMat, relaxation, and finite-displacement phonons in a supercell (128 atoms, 24 displacements): 13 s on 4 vCPUs (Intel Xeon).", "phonopy, phonon spectrum and thermal properties from given force constants (4 atoms): 1 s on 4 vCPUs (Intel Xeon).", "phonopy, phonon dispersion from given force constants (4 atoms): 1 s on 4 vCPUs (Intel Xeon).", "Together these used 60 vCPU-seconds."]}}